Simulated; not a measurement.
{"formula": "Li6WN4", "space_group": "P4_2/nmc", "property": "Seebeck coefficient against doping and temperature", "of": {"carriers": "holes"}, "method": {"name": "Boltzmann equation at a constant relaxation time, on r²SCAN's bands with spin–orbit coupling", "program": "The DFT code and BoltzTraP2 26.3.1", "known_error": "In our only tests with gaps over 1 eV in r²SCAN, on three oxides and TiCoSb, whose gaps reach 2.2 eV, it fell short of all 14 measured coefficients, typically by a third."}, "notes": ["BoltzTraP2 interpolated the bands from 101 k-points that symmetry leaves distinct, and misses further points near the edges by about 1 meV.", "Each mass is that of one parabolic band with as many holes and the same conductivity or Seebeck coefficient.", "The values without an axis are for grains of all orientations side by side.", "While one sign of carrier conducts, the coefficient depends on how the relaxation time changes with energy, and not on its length. The second set of values has scattering in proportion to the density of states, which in doped crystals missed measurements by more, nearly always falling short, and sometimes had the wrong sign.", "Doping only moves the Fermi level in the static crystal's bands, which is crude at 10²¹ per cm³. Phonon drag and polarons are left out, and whether the crystal can be so doped or so heated isn't calculated.", "The remaining notes are on the crystal's structure and ground state.", "The gap in r²SCAN is typically 20 to 30% too narrow, by our tests."], "caution": "Some of these results are doubtful; see the notes after them.", "values": {"net_doping_per_cm3": [1e+18, 1e+19, 1e+20, 1e+21], "seebeck_coefficient_microvolt_per_K": {"300 K": [605, 407, 219, 100], "600 K": [726, 528, 334, 164], "900 K": [792, 594, 397, 211]}, "seebeck_coefficient_with_scattering_by_density_of_states_microvolt_per_K": {"300 K": [540, 343, 155, 26], "600 K": [638, 440, 246, 82], "900 K": [704, 506, 309, 128]}, "seebeck_coefficient_by_axis_microvolt_per_K": {"a": {"300 K": [602, 405, 217, 97], "600 K": [720, 523, 328, 158], "900 K": [783, 585, 388, 201]}, "c": {"300 K": [643, 446, 257, 125], "600 K": [782, 584, 389, 213], "900 K": [853, 654, 457, 267]}}, "conductivity_over_relaxation_time_1e18_per_ohm_m_s": {"300 K": [0.017, 0.17, 1.6, 13], "600 K": [0.013, 0.13, 1.3, 12], "900 K": [0.011, 0.11, 1.1, 9.6]}, "conductivity_over_relaxation_time_by_axis_1e18_per_ohm_m_s": {"a": {"300 K": [0.023, 0.23, 2.2, 18], "600 K": [0.018, 0.18, 1.8, 15], "900 K": [0.014, 0.14, 1.4, 12]}, "c": {"300 K": [0.0032, 0.032, 0.34, 3.9], "600 K": [0.0038, 0.038, 0.38, 4.1], "900 K": [0.004, 0.04, 0.4, 4.1]}}, "fermi_level_below_the_valence_band_top_eV": {"300 K": [-0.12, -0.06, 0.01, 0.12], "600 K": [-0.3, -0.18, -0.06, 0.09], "900 K": [-0.52, -0.34, -0.16, 0.04]}, "conductivity_mass_in_electron_masses": {"300 K": [1.7, 1.7, 1.8, 2.2], "600 K": [2.1, 2.1, 2.1, 2.4], "900 K": [2.6, 2.7, 2.7, 2.9]}, "seebeck_mass_in_electron_masses": {"300 K": [2.4, 2.4, 2.4, 3.6], "600 K": [3.0, 3.0, 3.1, 3.5], "900 K": [3.4, 3.4, 3.4, 3.5]}, "highest_power_factor_over_relaxation_time_1e10_W_per_m_K2_s": {"300 K": 13, "600 K": 31, "900 K": 43}, "doping_at_that_power_factor_per_cm3": {"300 K": 1e+21, "600 K": 1e+21, "900 K": 1e+21}, "seebeck_coefficient_at_that_power_factor_microvolt_per_K": {"300 K": 100, "600 K": 164, "900 K": 211}, "gap_of_these_bands_eV": 3.56}, "structure": {"origin_choice": 2, "cell": {"a": 6.645, "c": 4.889}, "sites": [["Li", "4d", 0.25, 0.25, 0.1701], ["Li", "8f", 0.537, 0.463, 0.25], ["W", "2a", 0.75, 0.25, 0.75], ["N", "8g", 0.25, 0.5087, 0.4499]], "relaxed_in": "r²SCAN", "starting_structure": "a calculated one from the Materials Project"}, "ground_state": {"method": "r²SCAN", "program": "dft", "energy_above_hull_meV_per_atom": 0, "magnetic_order": "none"}, "notes_on_the_results": {"notes": ["The bands have a gap of 3.56 eV, against a gap of 3.57 eV without spin–orbit coupling.", "Within 0.3 eV of their top, the valence bands have maxima at Γ (one valley), at R (2 valleys, 0.16 eV lower) and at M (one valley, shared by 2 bands, 0.28 eV lower). Valleys with a barrier of under 15 meV between them count as one.", "The highest power factor is sought among the dopings of 10¹⁷ to 10²¹ per cm³ that give the coefficient the carriers' own sign, and leave the Fermi level within 0.5 eV of the gap. At 300, 600 and 900 K it is still rising at one of those limits."]}, "run_times": {"this_property": ["r²SCAN+SOC single point with band energies, 2 runs (22 atoms, 48 k-points): 13 s (bands at 27 k-points) and 21 s (bands at 106 k-points) on 16 vCPUs (Intel Xeon).", "BoltzTraP2, band interpolation and Boltzmann transport (22 atoms, 14 bands, 101 irreducible k-points): 5 s on 4 vCPUs (Intel Xeon).", "BoltzTraP2, band interpolation and search for valleys (22 atoms, 14 bands, 101 irreducible k-points): 2 s on 4 vCPUs (Intel Xeon).", "Together these used 9.5 vCPU-minutes."]}}